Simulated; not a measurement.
{"formula": "Ba8Rh2Au3", "space_group": "C2/m", "property": "pair of antisites", "of": {"defect": "Au and Rh on each other's sites", "charge": 0}, "method": {"name": "r²SCAN supercell, relaxed in a fixed cell", "program": "dft", "known_error": "It wasn't checked against measurement; in our tests larger cells changed it by up to 0.52 eV, and may change it by more where the two atoms aren't neighbours or leave their sites."}, "notes": ["Two nearby atoms of unlike elements, from among Au, Ba and Rh, were exchanged in a ferromagnetic supercell of 52 atoms that repeats every 12.1 Å, and all atoms were relaxed in the fixed cell.", "An element's sites are numbered in the order in which the structure lists them.", "The values leave out spin–orbit coupling."], "caution": "Some of these results are doubtful; see the notes after them.", "structure": {"cell": {"a": 16.061, "b": 9.229, "c": 7.892, "beta": 108.74}, "sites": [["Ba", "4i", 0.127, 0, 0.7372], ["Ba", "4i", 0.366, 0, 0.2773], ["Ba", "8j", 0.1367, 0.2433, 0.271], ["Rh", "4i", 0.2523, 0, 0.5005], ["Au", "2a", 0, 0, 0], ["Au", "4h", 0, 0.2505, 0.5]], "relaxed_in": "r²SCAN", "starting_structure": "a calculated one from the Alexandria database"}, "values": {"energy_to_exchange_two_nearby_atoms_eV": -0.18}, "ground_state": {"method": "r²SCAN", "program": "dft", "energy_above_hull_meV_per_atom": 29, "magnetic_order": "ferromagnetic", "kind_of_order_is_decided_in_this_method": false}, "notes_on_the_results": {"notes": ["Those differ slightly, which adds to the error of any difference between the runs, and can by itself fail a check.", "The cheapest pair that stays exchanged is Au2–Rh (4.60 Å), whose exchange takes −0.18 eV. Since that is below zero, the crystal is lower with some atoms exchanged than in this order.", "The mean distance to the atoms that were nearest to each site goes from 3.26 to 3.06 Å with Rh on Au2's site (6 Ba, which end at 2.85 to 3.20 Å) and from 3.10 to 3.30 Å with Au on Rh's site (6 Ba). The only distance that shortens by 0.4 Å or more, to under 3.6 Å, is Ba–Rh, from 3.25 to 2.85 Å.", "It changes the crystal's net moment by −2.38 μB.", "A learned potential (PET-OMat) gave DFT its first guesses, and found no other low minimum by pushing the atoms around this pair, leaving aside any in which it goes back. Also relaxed: Au2–Rh (4.66 Å), 0.04 eV higher; Au1–Rh (4.66 Å), 0.64 eV higher; Ba1–Rh (5.56 Å), 2.45 eV higher; Ba1–Rh (5.70 Å) from a pushed guess, 2.51 eV higher; Au1–Ba1 (5.51 Å), 2.67 eV higher; Ba1–Rh (5.70 Å) from its first guess, 2.75 eV higher; Ba2–Rh (5.81 Å), 2.82 eV higher; Ba1–Rh (5.77 Å), 2.85 eV higher; Ba3–Rh (7.39 Å), 3.21 eV higher. Part of that comparison is only on the relaxation's coarser k-points. Au2–Ba3 (3.26 Å), Au2–Ba1 (3.25 Å), Au2–Ba2 (3.25 Å), Ba1–Rh (3.16 Å), Ba2–Rh (2.92 Å), Ba3–Rh (3.16 Å), Au1–Ba1 (3.34 Å), Au1–Ba3 (3.38 Å), Ba3–Rh (3.10 Å), Au2–Ba2 (7.30 Å), another Au2–Ba2 (7.30 Å) and Au1–Ba3 (7.23 Å) don't count, since on relaxing one of the two atoms goes back to its own site, or to another site of its element, or a like atom takes the site that it left. Ba1–Rh (5.56 Å), which is much dearer, fails a check, so its own energy is unsure. One Rh lies 9.3 Å away, about as far as the supercell reaches, yet its bond to one Ba, which is 6.7 Å from the defect, goes from 3.14 to 2.82 Å. So the distortion may be that of the defect and its copies together, and a lone one's may differ. Further pairs were relaxed only with that potential, which puts Au1–Ba2 (5.57 Å) and Au1–Ba2 (5.81 Å) higher, though it can misrank them, but can't rule out Au1–Ba3 (7.15 Å), another Au1–Ba3 (7.15 Å), Au2–Ba2 (7.37 Å) and 15 more.", "The remaining notes are on the crystal's structure and ground state.", "The magnetic order is undecided, since no order with opposed spins was tried. DFT often gives a metal weak moments that the real one lacks, so this one's may not be real."]}, "run_times": {"this_property": ["The learned potential PET-OMat, relaxations of a supercell with an antisite pair, 2 runs (52 atoms): 1.8 min (14 defect positions) and 2.6 min (27 defect positions) on 16 vCPUs (AMD EPYC).", "r²SCAN relaxation in a fixed cell, 29 runs (52 atoms, 8 k-points, spin-polarised): from 1.9 min (2 steps) to 53 min (24 steps) on 16 vCPUs, summing to 5.4 h.", "r²SCAN single point, 53 runs (spin-polarised): from 84 s (13 atoms, 300 k-points) to 66 min (52 atoms, 75 k-points) on 16 vCPUs, summing to 7.5 h.", "r²SCAN single point (13 atoms, 32 k-points, spin-polarised): 2.3 min on 4 vCPUs (Intel Xeon).", "r²SCAN single point (52 atoms, 75 k-points, spin-polarised): 67 min on 32 vCPUs (Intel Xeon).", "r²SCAN single point, 4 runs (52 atoms, 8 k-points, spin-polarised): 21 min to 3.7 h each on 32 vCPUs (Intel Xeon), summing to 5.8 h.", "r²SCAN single point (52 atoms, 8 k-points, spin-polarised): 17 min on 16 vCPUs (AMD EPYC).", "r²SCAN single point, with its SCF unconverged, 2 runs (52 atoms, 8 k-points, spin-polarised): 14 to 16 min each on 16 vCPUs (AMD EPYC).", "Together these used 441 vCPU-hours.", "Its runs, timed or not, include those on the perfect crystal."]}}